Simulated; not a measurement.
{"formula": "Na4La3ScTe8", "space_group": "R-3m", "property": "electric field gradients and quadrupole couplings", "method": {"name": "r²SCAN+rVV10", "program": "dft", "known_error": "In our tests on 74 crystals, 83 quadrupole couplings of various elements lay typically 10% from the measured ones, and within 25% four times in five, though small ones can be far off."}, "notes": ["The gradients are for atoms at rest. Vzz is the tensor's principal value of largest size. A coupling is the size of eQVzz/h, for the isotope's tabulated quadrupole moment Q (Stone, IAEA, INDC(NDS)-0833, 2021). A site's number counts its element's sites in the structure's order.", "Spin–orbit coupling is left out, which can move the gradients at and beside Te. In our tests it moved some heavy elements' by next to nothing, and Bi's in Bi₂Se₃ by over half.", "The remaining notes are on the crystal's structure and ground state.", "The gap in r²SCAN+rVV10 is typically 20 to 30% too narrow, by our tests.", "With spin–orbit coupling a gap in r²SCAN+rVV10 is usually too narrow, so it needn't be nearer the real one than the gap without."], "structure": {"cell": {"a": 9.048, "c": 22.216}, "sites": [["Na", "3a", 0, 0, 0], ["Na", "9e", 0.5, 0, 0], ["La", "9d", 0.5, 0, 0.5], ["Sc", "3b", 0, 0, 0.5], ["Te", "6c", 0, 0, 0.2497], ["Te", "18h", 0.1566, 0.8434, 0.5787]], "relaxed_in": "r²SCAN+rVV10", "starting_structure": "a calculated one from the Alexandria database"}, "values": {"sites": {"Na1": {"Vzz_1e21_V_per_m2": 0.0}, "Na2": {"Vzz_1e21_V_per_m2": -0.06, "asymmetry": 0.6, "Vzz_axis": "at 42° to its shortest bond (to Te)", "isotope": "23Na", "quadrupole_coupling_size_MHz": 0.152, "highest_NQR_line_MHz": 0.08}, "La": {"Vzz_1e21_V_per_m2": 2.4, "asymmetry": 0.18, "isotope": "139La", "quadrupole_coupling_size_MHz": 11.9, "highest_NQR_line_MHz": 2.55}, "Sc": {"Vzz_1e21_V_per_m2": -0.22, "asymmetry": 0.0, "isotope": "45Sc", "quadrupole_coupling_size_MHz": 1.17, "highest_NQR_line_MHz": 0.25}, "Te1": {"Vzz_1e21_V_per_m2": 1.48, "asymmetry": 0.0}, "Te2": {"Vzz_1e21_V_per_m2": 10.4, "asymmetry": 0.09}}}, "ground_state": {"method": "r²SCAN+rVV10", "program": "dft", "energy_above_hull_meV_per_atom": 21, "magnetic_order": "none"}, "notes_on_the_results": {"notes": ["At Na1, Vzz is under 0.005 in size, and is counted as zero."]}, "run_times": {"this_property": ["r²SCAN+rVV10 single point with electric field gradients (16 atoms, 4×4×4 k-mesh): 70 s on 4 vCPUs (Intel Xeon)."]}}